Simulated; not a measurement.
{"material": "amorphous Si₈₄Al₁₀Sc₆ oxynitride with 9% N", "family": "silicate, aluminate and oxynitride glasses", "design": {"Al": 10, "Mg": 0, "Sr": 0, "La": 0, "Y": 0, "Sc": 6, "Ta": 0, "Ti": 0, "nitrogen": 9}, "nominal_atomic_percent": {"Si": 29.61, "Al": 3.52, "Sc": 2.12, "O": 58.93, "N": 5.83}, "method": "A learned potential (a NEP fitted to r²SCAN) cooled 16 melts of about 400 atoms from 4079 K at 7 K/ps in LAMMPS. Anions were kept from pairing in the melts, and any percentage of N in the name is of the anions. The densities and neighbours are the potential's, at 300 K, over the 16 that stayed amorphous. The mean coordination counts the anions around a cation, which lie within 2.4 Å of Al, 2.75 Å of Sc and 2.1 Å of Si, or 0.1 Å more for nitrogen. The neighbours are counted in the same way. The rest are means over small cells, which the potential quenched faster. r²SCAN in the DFT code relaxed the atoms without spin, in a cell whose volume the potential had set, and HSE06 was run on the result. A gap lies between a cell's highest filled and lowest empty levels at Γ, so tail and defect states count. The formation energy is from the elements' crystals and O₂ and N₂ molecules, with no correction. The quench is many orders of magnitude faster than any real melt's, and the glass has no hydrogen or pores, so a deposited film may be denser or lighter. This composition may crystallise, unmix or lose nitrogen when it is really melted.", "check_against_measurements": {"summary": "This method's density was compared with 56 measurements on bulk silicate, aluminate and oxynitride glasses, of which 23 were new after the potential's last refit. It was 4% low on average and 11% low at worst, in the only glass with Ta, and a change between two glasses was off by 3.7% (root mean square). Only one glass had Ti, and every one with nitrogen also had Mg, Sr, Sc, Y or La. The number density is the same quantity over the known mean mass, so it has the same errors. No deposited film was compared, and nor was any gap, formation energy or coordination number.", "properties": {"density": {"bar": "met", "least_change_taken_as_resolved": "8%"}, "number density": {"bar": "met", "least_change_taken_as_resolved": "8%"}}}, "density_g_per_cm3": {"mean": 2.418, "standard_error": 0.012}, "atoms_per_nm3": {"mean": 71.174, "standard_error": 0.343}, "mean_coordination": {"mean": 4.08, "standard_error": 0.005}, "formation_energy_ev_per_atom": {"mean": -2.759, "standard_error": 0.005}, "r2scan_gap_ev": {"mean": 4.0, "standard_error": 0.052}, "hse06_gap_ev": {"mean": 5.148, "standard_error": 0.083}, "each_glass_density_g_per_cm3": [2.431, 2.467, 2.396, 2.437, 2.405, 2.433, 2.403, 2.34, 2.4, 2.418, 2.463, 2.321, 2.491, 2.389, 2.48, 2.421], "neighbours": {"Al": {"O": {"number": 3.644, "distance_angstrom": 1.787}, "N": {"number": 0.422, "distance_angstrom": 1.884}}, "Sc": {"O": {"number": 4.743, "distance_angstrom": 2.168}, "N": {"number": 0.485, "distance_angstrom": 2.217}}, "Si": {"O": {"number": 3.483, "distance_angstrom": 1.63}, "N": {"number": 0.516, "distance_angstrom": 1.73}}}, "small_cells": {"asked": 6, "relaxed": 6, "with_hse06": 6, "whose_relaxation_ended_early": 0, "with_crystalline_order": 0}, "run_times": ["a learned potential's quench at 7 K/ps in LAMMPS, 4 melts to a run, 4 runs (400 atoms): 5,335 to 5,627 s each on 4 vCPUs (AMD EPYC).", "a learned potential's quench of 6 small cells in LAMMPS (82 atoms): 300 s on 4 vCPUs (AMD EPYC).", "r²SCAN relaxation, 6 runs (80 to 82 atoms): 27 to 98 s each on 16 vCPUs (AMD EPYC, Intel Xeon).", "r²SCAN single point, 6 runs (80 to 82 atoms): 5 to 24 s each on 16 vCPUs (AMD EPYC, Intel Xeon).", "HSE06 single point, 6 runs (80 to 82 atoms): 15 to 25 s each on 16 vCPUs (AMD EPYC, Intel Xeon)."]}